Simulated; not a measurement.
{"formula": "AgZr2(PO4)3", "space_group": "R-3c", "property": "relaxed structure and formation energy", "method": {"name": "r²SCAN", "program": "dft", "known_error": "On oxides and halides in our tests, it missed measured formation enthalpies by 0.07 eV per atom and volumes by 1% on average. Its competing phases and elements may have used any of our builds. Put on one zero, their energies agreed within 0.13 meV per atom in nine of ten, but about one magnetic run in fifty ended in another state."}, "notes": ["A learned potential took the relaxation's first steps, and DFT finished it. No distortion of lower symmetry was looked for, except any that an order of spins or orbitals brings, so the crystal may be unstable against one.", "The hull is built from a list of measured and predicted phases of these elements, in the same method. Most of those were relaxed by a learned potential and then loosely by DFT, which in a few left the potential's cell as it was.", "In our tests the cohesive energies of 22 transition metals missed by 0.4 eV per atom on average, and a compound carries its elements' errors in proportion.", "A label such as O1 counts that element's sites, in the structure's order.", "Through its 6 O, Ag shares faces with 2 Zr, and corners with 6 P. Through its 6 O, Zr shares a face with 1 Ag, and corners with 6 P. Through its 4 O, P shares corners with 2 Ag and 4 Zr.", "The formation energy is relative to fcc Ag, ω-Zr (lower in r²SCAN than its usual form), black P (measured enthalpies usually start from red P or else from white P, which lies higher) and O₂ molecules.", "r²SCAN puts Cu's and Ag's filled d levels too high, so such a compound's gap is typically 0.8 to 1.5 eV too narrow, and can close."], "values": {"formation_energy_eV_per_atom": -2.75, "energy_above_hull_meV_per_atom": 0, "cohesive_energy_eV_per_atom": 6.0, "band_gap_eV": 4.42, "gap_is_direct": true, "least_direct_gap_eV": 4.42, "density_g_per_cm3": 3.68, "volume_Å3_per_atom": 14.41, "magnetic_order": "none", "dimensions_of_bonding": 3, "is_polar": false, "nearest_neighbours_Å": {"P–O": 1.53, "Zr–O": 2.05, "Ag–O": 2.58}, "neighbours": {"Ag": "6 O at 2.58 Å", "Zr": "6 O (3 at 2.05 and 3 at 2.10 Å) [ZrO₆ octahedron, angles 85 to 93°]", "P": "4 O (2 at 1.53 and 2 at 1.54 Å)", "O1": "1 P at 1.53 Å and 1 Zr at 2.05 Å (P–O–Zr 157°)", "O2": "1 P at 1.54 Å, 1 Zr at 2.10 Å (P–O–Zr 145°) and 1 Ag at 2.58 Å"}, "shortest_distances_of_other_pairs_Å": {"Ag–Zr": 3.3}, "lowest_mixture_of_other_formulas": [{"formula": "Zr2O(PO4)2", "space_group": "Cmce", "share_of_atoms": 0.481, "formation_energy_eV_per_atom": -3.089, "structure_is_from": "the Materials Project"}, {"formula": "ZrP2O7", "space_group": "P2_1/c", "share_of_atoms": 0.37, "formation_energy_eV_per_atom": -2.859, "structure_is_by_analogy": true}, {"formula": "Ag3PO4", "space_group": "C2/c", "share_of_atoms": 0.148, "formation_energy_eV_per_atom": -1.234, "structure_is_by_analogy": true}], "energy_above_that_mixture_meV_per_atom": -21}, "structure": {"cell": {"a": 8.877, "c": 22.802}, "sites": [["Ag", "6b", 0, 0, 0], ["Zr", "12c", 0, 0, 0.1449], ["P", "18e", 0.2896, 0, 0.25], ["O", "36f", 0.0156, 0.1992, 0.1951], ["O", "36f", 0.0248, 0.1957, 0.9127]], "relaxed_in": "r²SCAN", "before_relaxation": {"source": "a calculated one from the Materials Cloud three-dimensional crystals database, as copied in the data set Massive Atomic Diversity", "space_group": "R-3c", "cell": {"a": 8.903, "c": 22.597}, "sites": [["Ag", "6b", 0, 0, 0], ["Zr", "12c", 0, 0, 0.1437], ["P", "18e", 0.2887, 0, 0.25], ["O", "36f", 0.0122, 0.1961, 0.1942], ["O", "36f", 0.0253, 0.1954, 0.9139]]}}, "notes_on_the_results": {"notes": ["The Ag₃PO₄ in the mixture lies 12 meV per atom below a measured form, which is in space group P-43n (COD 1007043).", "No other structure of this formula was found to lie lower.", "No moments survive from a start with parallel spins.", "The band gap is direct, at Γ."]}, "run_times": {"relaxation_and_ground_state": ["The learned potential PET-MAD, first guess at the structure, which DFT may not use (36 atoms): 11 s on 4 vCPUs (AMD EPYC).", "r²SCAN single point (36 atoms, 25 k-points, spin-polarised): 28 s on 4 vCPUs (AMD EPYC).", "r²SCAN single point (36 atoms, 108 k-points): 13 s on 16 vCPUs (AMD EPYC).", "r²SCAN relaxation (36 atoms, 25 k-points, 5 steps): 8 s on 16 vCPUs (AMD EPYC).", "r²SCAN single point with band energies (36 atoms, 25 k-points, bands at 35 k-points): 14 s on 16 vCPUs (AMD EPYC).", "r²SCAN single point with band energies (36 atoms, 25 k-points, bands at 3 k-points): 11 s on 4 vCPUs (AMD EPYC).", "Together these used 13 vCPU-minutes."]}}